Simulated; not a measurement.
{"formula": "Sr(HSeO3)2", "space_group": "P-1", "property": "band gap", "method": {"name": "HSE06, without phonons or spin–orbit coupling, but for the values that name the coupling", "program": "dft"}, "notes": ["HSE06's band edges were sought on its k-mesh, at points where the ground state's bands lie at or near their edges, and where its own levels pointed to a narrower gap. So a place that symmetry doesn't fix is usually taken from those bands, and is only rough.", "Coordinates of k are in the reciprocal axes of the conventional cell."], "values": {"band_gap_eV": 5.79, "gap_type": "indirect", "valence_top_at": "Γ", "conduction_bottom_at": "near k = (−0.38, 0.61, 0.24)", "least_direct_gap_eV": 5.87, "least_direct_gap_at": "near k = (−0.02, 0.13, 0.05)", "band_gap_with_spin_orbit_eV": 5.79}, "structure": {"cell": {"a": 5.866, "b": 7.249, "c": 7.609, "alpha": 96.45, "beta": 104.37, "gamma": 106.39}, "sites": [["Sr", "2i", 0.166, 0.2817, 0.4469], ["H", "2i", 0.2461, 0.0359, 0.9465], ["H", "2i", 0.4385, 0.0454, 0.6909], ["Se", "2i", 0.1494, 0.7583, 0.2256], ["Se", "2i", 0.4272, 0.7013, 0.8617], ["O", "2i", 0.0516, 0.5579, 0.311], ["O", "2i", 0.0624, 0.9169, 0.3476], ["O", "2i", 0.2591, 0.1329, 0.0545], ["O", "2i", 0.2811, 0.8588, 0.7821], ["O", "2i", 0.4726, 0.5853, 0.6798], ["O", "2i", 0.4794, 0.8291, 0.3431]], "relaxed_in": "r²SCAN+rVV10", "starting_structure": "a calculated one from the Materials Project"}, "ground_state": {"method": "r²SCAN+rVV10", "program": "dft", "energy_above_hull_meV_per_atom": 0, "band_gap_eV": 4.74, "magnetic_order": "none"}, "notes_on_the_results": {"notes": ["Spin–orbit coupling doesn't change the gap in r²SCAN on this structure, and so is taken not to change HSE06's."], "on_the_method": {"known_error": "In our tests on crystals other than halides to which it gave 4 to 6 eV, HSE06 missed 14 measured band gaps by 0.4 eV on average, nearly always too narrow, and 28 edges of absorption by as much, either way."}}, "run_times": {"this_property": ["HSE06 single point with band energies (22 atoms, 18 k-points, bands at 10 k-points): 27 s on 16 vCPUs (AMD EPYC).", "r²SCAN single point (22 atoms, 36 k-points): 14 s on 4 vCPUs (AMD EPYC).", "r²SCAN single point (22 atoms, 140 k-points): 13 s on 16 vCPUs (AMD EPYC).", "r²SCAN single point with band energies, 3 runs (22 atoms, 36 k-points): from 8 s (bands at 15 k-points) to 11 s (bands at 52 k-points) on 16 vCPUs (AMD EPYC), summing to 30 s.", "r²SCAN+SOC single point with band energies (22 atoms, 36 k-points, with a search for the band edges over many further k-points): 20 s on 16 vCPUs (AMD EPYC).", "Together these used 25 vCPU-minutes.", "Of these, the runs added for a study of the band edges with spin–orbit coupling (methods run: r²SCAN, r²SCAN+SOC) used 18 vCPU-minutes.", "A calculation may also rest on runs that weren't added for it."]}}